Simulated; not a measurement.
{"formula": "BaMnF4", "space_group": "I4/mcm", "property": "Bader charges", "method": {"name": "r²SCAN+U (U = 1.7 eV on Mn), with Bader's analysis of the density", "program": "our DFT code", "known_error": "In our tests on over 100 crystals, our DFT code's and VASP's mean charges of an element differed by 0.01 e in the median, and by about 0.3 e at most, in perchlorates, where our DFT code's match a calculation with all the electrons."}, "notes": ["A Bader charge is not an oxidation state: in a salt it's usually smaller, and in an alloy it also counts how the atoms share the space.", "Our own script averages the atoms' charges, and gives any maximum of the density on a bond between two like atoms of a non-metal or metalloid to those atoms.", "The remaining notes are on the crystal's structure and ground state.", "In our tests on five chlorides and bromides, the gap in r²SCAN with a U was up to 1.5 eV too narrow. We have tested no fluoride, whose gap may be several eV too narrow.", "r²SCAN+U can choose the wrong magnetic order, or give one to a crystal that really has none."], "values": {"mean_charges_e": {"Ba": 1.73, "Mn": 1.64, "F": -0.84}, "mean_basin_volumes_Å3": {"Ba": 23.3, "Mn": 12.3, "F": 16.1}}, "structure": {"cell": {"a": 5.91, "c": 11.589}, "sites": [["Ba", "4a", 0, 0, 0.25], ["Mn", "4d", 0, 0.5, 0], ["F", "16l", 0.182, 0.682, 0.1184]], "relaxed_in": "r²SCAN+U (U = 1.7 eV on Mn)", "starting_structure": "a calculated one from the Open Quantum Materials Database"}, "ground_state": {"method": "r²SCAN+U", "program": "our DFT code", "energy_above_hull_meV_per_atom": 81, "magnetic_order": "antiferromagnetic"}, "notes_on_the_results": {"notes": ["The remaining notes are on the crystal's structure and ground state.", "The crystal lies 81 meV per atom above another structure of this formula, a measured one (COD 2104461) in space group Cmc2_1."]}, "run_times": {"this_property": ["Our DFT code, r²SCAN+U single point with Bader charges (12 atoms, 200 k-points, spin-polarised): 44 s on 4 vCPUs (AMD EPYC)."]}}